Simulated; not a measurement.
{"formula": "SrCa(CO3)2", "space_group": "Pmc2_1", "property": "Raman spectrum", "method": {"name": "harmonic modes at Γ, from force constants, Born charges and Raman tensors by perturbation theory in r²SCAN, with Placzek's formula for a powder's areas at 532 nm and 300 K, off resonance", "program": "The DFT code, with our own scripts for the modes, their symmetries and their areas", "known_error": "In our tests on 40 insulators, half of 110 measured Raman lines were met within 1.4%, and nine in ten within 7%; the line of largest area was the one that is measured strongest in 8 of 10 crystals (whose spectra we took from memory), and no efficiency was set against a measured one."}, "notes": ["Strongest means of largest area. Widths aren't calculated, and a narrow line may stand taller.", "Only a few kinds of bond are examined in naming a mode's motion, so it may also stretch others.", "The remaining notes are on the crystal's structure and ground state.", "The gap in r²SCAN is typically 20 to 30% too narrow, by our tests."], "caution": "Some of these results are doubtful; see the notes after them.", "structure": {"cell": {"a": 5.246, "b": 6.393, "c": 7.343}, "sites": [["Sr", "2a", 0, 0.1115, 0], ["Ca", "2b", 0.5, 0.4823, 0.2947], ["C", "2a", 0, 0.4139, 0.5835], ["C", "2b", 0.5, 0.0383, 0.3222], ["O", "2a", 0, 0.2436, 0.6702], ["O", "2b", 0.5, 0.1504, 0.881], ["O", "4c", 0.211, 0.4923, 0.041], ["O", "4c", 0.2884, 0.1372, 0.2967]], "relaxed_in": "r²SCAN", "starting_structure": "a calculated one from the Materials Project"}, "values": {"lines_allowed_by_symmetry": 57, "strongest_line_cm-1": 270, "strongest_line_percent_of_area": 15, "strongest_line_efficiency_1e-9_per_cm_per_sr": 22, "total_efficiency_1e-9_per_cm_per_sr": 150, "lines": [{"frequency_cm-1": 90, "symmetry": "A2", "area_percent_of_strongest": 4, "kinetic_energy_and_motion": "O 83%; turns CO₃ groups"}, {"frequency_cm-1": 93, "symmetry": "A1", "area_percent_of_strongest": 62, "kinetic_energy_and_motion": "Ca 42%, O 29%, Sr 22%"}, {"frequency_cm-1": 103, "symmetry": "B1", "area_percent_of_strongest": "<1", "kinetic_energy_and_motion": "O 79%, Ca 17%; turns CO₃ groups"}, {"frequency_cm-1": 106, "symmetry": "A2", "area_percent_of_strongest": 3, "kinetic_energy_and_motion": "Sr 85%"}, {"frequency_cm-1": 125, "symmetry": "B1", "area_percent_of_strongest": 2, "kinetic_energy_and_motion": "O 43%, Sr 41%"}, {"frequency_cm-1": 125, "symmetry": "A1", "area_percent_of_strongest": 10, "kinetic_energy_and_motion": "Sr 56%, Ca 24%, O 17%"}, {"frequency_cm-1": 140, "symmetry": "B2", "area_percent_of_strongest": 1, "kinetic_energy_and_motion": "O 65%, Sr 19%"}, {"frequency_cm-1": 143, "symmetry": "A2", "area_percent_of_strongest": 2, "kinetic_energy_and_motion": "O 63%, Ca 16%; shifts CO₃ groups"}, {"frequency_cm-1": 146, "symmetry": "A1", "area_percent_of_strongest": 11, "kinetic_energy_and_motion": "Sr 45%, Ca 28%, O 21%"}, {"frequency_cm-1": 154, "symmetry": "B2", "area_percent_of_strongest": 8, "kinetic_energy_and_motion": "Sr 49%, O 26%, Ca 21%"}, {"frequency_cm-1": 169, "symmetry": "A1", "area_percent_of_strongest": 18, "kinetic_energy_and_motion": "O 60%, Sr 17%; shifts CO₃ groups"}, {"frequency_cm-1": 172, "symmetry": "B1", "area_percent_of_strongest": 26, "kinetic_energy_and_motion": "O 80%"}, {"frequency_cm-1": 178, "symmetry": "A2", "area_percent_of_strongest": "<1", "kinetic_energy_and_motion": "O 81%"}, {"frequency_cm-1": 179, "symmetry": "B2", "area_percent_of_strongest": 16, "kinetic_energy_and_motion": "O 74%; shifts CO₃ groups"}, {"frequency_cm-1": 181, "symmetry": "B2", "area_percent_of_strongest": 6, "kinetic_energy_and_motion": "Sr 66%, O 31%"}, {"frequency_cm-1": 196, "symmetry": "B1", "area_percent_of_strongest": 6, "kinetic_energy_and_motion": "O 88%; turns CO₃ groups"}, {"frequency_cm-1": 197, "symmetry": "A1", "area_percent_of_strongest": 16, "kinetic_energy_and_motion": "O 75%; shifts CO₃ groups"}, {"frequency_cm-1": 201, "symmetry": "A2", "area_percent_of_strongest": "<1", "kinetic_energy_and_motion": "O 59%, Ca 38%"}, {"frequency_cm-1": 206, "symmetry": "B2", "area_percent_of_strongest": 18, "kinetic_energy_and_motion": "O 58%, Sr 18%; shifts CO₃ groups"}, {"frequency_cm-1": 207, "symmetry": "A2", "area_percent_of_strongest": 2, "kinetic_energy_and_motion": "O 90%; turns CO₃ groups"}, {"frequency_cm-1": 214, "symmetry": "A1", "area_percent_of_strongest": 79, "kinetic_energy_and_motion": "O 86%; turns CO₃ groups"}, {"frequency_cm-1": 216, "symmetry": "A2", "area_percent_of_strongest": 3, "kinetic_energy_and_motion": "O 91%; turns CO₃ groups"}, {"frequency_cm-1": 218, "symmetry": "B1", "area_percent_of_strongest": 6, "kinetic_energy_and_motion": "O 94%; turns CO₃ groups"}, {"frequency_cm-1": 238, "symmetry": "A1", "area_percent_of_strongest": 6, "kinetic_energy_and_motion": "O 64%, Ca 23%"}, {"frequency_cm-1": 239, "symmetry": "B2", "area_percent_of_strongest": 10, "kinetic_energy_and_motion": "O 55%, Ca 40%"}, {"frequency_cm-1": 246, "symmetry": "A1", "area_percent_of_strongest": 5, "kinetic_energy_and_motion": "O 62%, Ca 30%"}, {"frequency_cm-1": 257, "symmetry": "B2", "area_percent_of_strongest": 9, "kinetic_energy_and_motion": "O 70%, Ca 15%; shifts CO₃ groups"}, {"frequency_cm-1": 263, "symmetry": "B1", "area_percent_of_strongest": 12, "kinetic_energy_and_motion": "Ca 50%, O 47%"}, {"frequency_cm-1": 270, "symmetry": "B1", "area_percent_of_strongest": 100, "kinetic_energy_and_motion": "O 95%; turns CO₃ groups"}, {"frequency_cm-1": 280, "symmetry": "A2", "area_percent_of_strongest": 4, "kinetic_energy_and_motion": "O 82%, Ca 18%; turns CO₃ groups"}, {"frequency_cm-1": 284, "symmetry": "B2", "area_percent_of_strongest": "<1", "kinetic_energy_and_motion": "O 68%, Ca 16%, C 15%; shifts CO₃ groups"}, {"frequency_cm-1": 292, "symmetry": "A1", "area_percent_of_strongest": 5, "kinetic_energy_and_motion": "O 67%, Ca 26%"}, {"frequency_cm-1": 310, "symmetry": "B2", "area_percent_of_strongest": "<1", "kinetic_energy_and_motion": "Ca 62%, O 31%"}, {"frequency_cm-1": 681, "symmetry": "A2", "area_percent_of_strongest": "<1", "kinetic_energy_and_motion": "O 92%; bends CO₃ groups"}, {"frequency_cm-1": 683, "symmetry": "B1", "area_percent_of_strongest": 6, "kinetic_energy_and_motion": "O 92%; bends CO₃ groups"}, {"frequency_cm-1": 689, "symmetry": "A2", "area_percent_of_strongest": 7, "kinetic_energy_and_motion": "O 92%; bends CO₃ groups"}, {"frequency_cm-1": 690, "symmetry": "B1", "area_percent_of_strongest": "<1", "kinetic_energy_and_motion": "O 93%; bends CO₃ groups"}, {"frequency_cm-1": 704, "symmetry": "A1", "area_percent_of_strongest": 17, "kinetic_energy_and_motion": "O 92%; bends CO₃ groups"}, {"frequency_cm-1": 709, "symmetry": "B2", "area_percent_of_strongest": 2, "kinetic_energy_and_motion": "O 92%; bends CO₃ groups"}, {"frequency_cm-1": 717, "symmetry": "B2", "area_percent_of_strongest": "<1", "kinetic_energy_and_motion": "O 93%; bends CO₃ groups"}, {"frequency_cm-1": 723, "symmetry": "A1", "area_percent_of_strongest": 4, "kinetic_energy_and_motion": "O 91%; bends CO₃ groups"}, {"frequency_cm-1": 853, "symmetry": "A1", "area_percent_of_strongest": "<1", "kinetic_energy_and_motion": "C 79%, O 21%; bends CO₃ groups"}, {"frequency_cm-1": 864, "symmetry": "A1", "area_percent_of_strongest": "<1", "kinetic_energy_and_motion": "C 78%, O 21%; bends CO₃ groups"}, {"frequency_cm-1": 866, "symmetry": "B2", "area_percent_of_strongest": "<1", "kinetic_energy_and_motion": "C 78%, O 22%; bends CO₃ groups"}, {"frequency_cm-1": 874, "symmetry": "B2", "area_percent_of_strongest": "<1", "kinetic_energy_and_motion": "C 77%, O 23%; bends CO₃ groups"}, {"frequency_cm-1": 1082, "symmetry": "A1", "area_percent_of_strongest": 64, "kinetic_energy_and_motion": "O 100%; stretches C–O symmetrically"}, {"frequency_cm-1": 1082, "symmetry": "B2", "area_percent_of_strongest": 1, "kinetic_energy_and_motion": "O 100%; stretches C–O symmetrically"}, {"frequency_cm-1": 1100, "symmetry": "B2", "area_percent_of_strongest": 13, "kinetic_energy_and_motion": "O 99%; stretches C–O symmetrically"}, {"frequency_cm-1": 1101, "symmetry": "A1", "area_percent_of_strongest": 93, "kinetic_energy_and_motion": "O 99%; stretches C–O symmetrically"}, {"frequency_cm-1": 1372, "symmetry": "B1", "area_percent_of_strongest": "<1", "kinetic_energy_and_motion": "C 74%, O 26%; stretches C–O antisymmetrically"}, {"frequency_cm-1": 1374, "symmetry": "A2", "area_percent_of_strongest": "<1", "kinetic_energy_and_motion": "C 73%, O 27%; stretches C–O antisymmetrically"}, {"frequency_cm-1": 1418, "symmetry": "A2", "area_percent_of_strongest": "<1", "kinetic_energy_and_motion": "C 73%, O 27%; stretches C–O antisymmetrically"}, {"frequency_cm-1": 1436, "symmetry": "B1", "area_percent_of_strongest": "<1", "kinetic_energy_and_motion": "C 73%, O 26%; stretches C–O antisymmetrically"}, {"frequency_cm-1": 1457, "symmetry": "A1", "area_percent_of_strongest": 2, "kinetic_energy_and_motion": "C 73%, O 27%; stretches C–O antisymmetrically"}, {"frequency_cm-1": 1484, "symmetry": "B2", "area_percent_of_strongest": "<1", "kinetic_energy_and_motion": "C 73%, O 27%; stretches C–O antisymmetrically"}, {"frequency_cm-1": 1532, "symmetry": "A1", "area_percent_of_strongest": 5, "kinetic_energy_and_motion": "C 71%, O 29%; stretches C–O antisymmetrically"}, {"frequency_cm-1": 1552, "symmetry": "B2", "area_percent_of_strongest": 5, "kinetic_energy_and_motion": "C 71%, O 28%; stretches C–O antisymmetrically"}], "optical_modes_by_where_symmetry_allows_them": {"Raman": "12A2", "Raman and infrared": "17A1 + 11B1 + 17B2"}, "mean_electronic_permittivity": 2.69}, "ground_state": {"method": "r²SCAN", "program": "dft", "energy_above_hull_meV_per_atom": 3, "magnetic_order": "none"}, "notes_on_the_results": {"notes": ["The line at 1101 cm⁻¹ is 93% as strong as the strongest, so a small error could make them change places.", "In the vibration at 270 cm⁻¹, with the largest move of an atom taken as 0.1 Å, the first-order changes of length include −0.09 to +0.09 Å for Ca–O (2.37 to 2.47 Å long, and changing most at 2.37) and −0.05 to +0.05 Å for Sr–O (2.56 to 2.78 Å long, and changing most at 2.69).", "For the three strongest lines, the sites with at least 15% of the kinetic energy are: O3 (78%) and O4 (17%) in the B1 line at 270 cm⁻¹; O3 (70%) and O1 (28%) in the A1 line at 1101 cm⁻¹; O1 (66%) and O4 (15%) in the A1 line at 214 cm⁻¹. An element's sites are numbered in the structure's order.", "Polar modes are given at their transverse frequencies, with only the Raman area that is scattered within about 15 cm⁻¹ of those. Their longitudinal and oblique waves scatter at other frequencies, up to 1610 cm⁻¹, and are left out of the lines, the total and the shares.", "A separate calculation of its harmonic spectrum, by frozen waves, found no imaginary mode at its own wavevectors."]}, "run_times": {"this_property": ["r²SCAN DFPT Γ-point phonons, permittivity and Born charges with their ground state (20 atoms, 54 k-points, further k-points of its own for the field's response): 51 s on 16 vCPUs (AMD EPYC).", "r²SCAN DFPT Raman tensors and χ⁽²⁾ with their ground state (20 atoms, 3×3×3 k-mesh, 36-point k-mesh for the density and further k-points of its own for the field's response): 42 s on 16 vCPUs (AMD EPYC).", "Together these used 25 vCPU-minutes."]}}